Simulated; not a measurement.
{"defect": "N in place of O", "place": "4.5 Å from the electrode's outer plane at interface 1, in the monoclinic HfO₂", "stack": "monoclinic HfO₂(010) between Mo(110) electrodes with 5.6 more O per nm²", "series": ["N in place of O, in a stack of monoclinic HfO₂(010) between Mo(110) electrodes with 5.6 more O per nm², by its depth"], "model": "The clean cell has 255 atoms and an area of 107 Å², with sides of 10.6 and 10.2 Å. It repeats the electrode and the oxide with no vacuum, so it's a shorted capacitor with two interfaces, whose outer planes of metal are 21.5 Å apart. The electrode is 5 atomic planes of bcc Mo(110). It's strained by +2.5% and −1.0% in the plane, to fit the oxide, which has r²SCAN's lattice. The oxide has 6 O atoms beyond its formula for each interface. From interface 1 to 2, its planes of 8 cations have 14, 16, 16, 16, 16, 16, 16 and 14 O atoms before, between and after them. The learned potential PET-MAD annealed its faces from 2200 K, with springs that kept the electrode whole and the layers from mixing. r²SCAN took the lowest of 3 such stacks, tried 14 local disturbances on it (none of the last round lowered it by over 0.06 eV), and relaxed its atoms and period. It is one model, and a real interface has many structures.", "method": "Plane-wave PAW DFT, with waves that fade out about a cutoff of 510 eV and end at 561, a shifted 2×2×1 k-mesh and 0.2 eV of Gaussian smearing, extrapolated to none. The meta-GGA r²SCAN and the screened hybrid HSE06 each relaxed all the atoms, and the meta-GGA LAK is a single point on r²SCAN's structures. Each functional's last run had a search for lower electronic states, and a free spin unless a note says otherwise. A hybrid gives the oxide the widest gap of these, and is the least suited to the metal. The learned potential PET-MAD relaxed 13 starts at this site. r²SCAN relaxed 3 of the resulting forms, and then the lowest with its ions moved as for a higher and a lower charge. HSE06 began from r²SCAN's lowest, from any near rival of another charge, and with those moves if a level lay near the Fermi level. Before r²SCAN's lowest form was chosen, another learned potential relaxed 64 distortions of the best so far, which gave no new form to try. The lattice is the clean stack's. Every formation energy includes r²SCAN's step to a 4×4×1 mesh, which is +0.00 eV. The oxide's band edges are its bulk's in the same functional, lined up by the potential at its inner atoms. The cell is neutral, so any charge on the defect comes from the electrodes, whose Fermi level sets it. Every value is for this cell's 9.4 × 10¹³ defects per cm², with no correction to a lone defect. Inside the oxide that density favours smaller charges, lowers a positive defect's levels and raises a negative one's. No value has vibrations or temperature.", "known_errors": "Against 10 measured barriers for electrons, in stacks with stoichiometric interfaces, HSE06 was 1.34 eV off on average (42% of their size), mostly too low. That failed our check, as it did no better between like cases than predicting no change. Against 8 measured barriers for electrons, in stacks with oxidised interfaces, HSE06 was 0.80 eV off on average (25% of their size), mostly too low. That failed our check, as it did no better between like cases than predicting no change. A defect's shift of the barrier had the measured sign in 9 of 9 cases in HSE06, as a median over sites, though 7 of those medians were under 0.1 eV. No formation energy or size of a shift was checked. Where this model's barriers differ from a real gate's, a defect inside the oxide can take another charge there, and its energy differs by about its charge times that. In r²SCAN, doubling the cell's area (at one k-point) lowered the formation energies of charged defects inside the oxide by 0.07 to 0.21 eV in HfO₂ (four cases, averaging 3.5% of their mean size) and by 0.4 to 0.5 eV in SiO₂ (three, 23%). It moved two in amorphous Al₂O₃ by −0.1 and +0.7 eV, the second of which had rebuilt the small cell's glass, and two at an interface by up to 0.06 eV. A harder search, from other random starts, agreed within 0.02 eV in 22 of 23 sampled cases, and lowered one O vacancy in a glass by 1.4 eV (23%). Both used only PET-MAD. Further starts from another learned potential lowered 5 of 50 cases by over 0.1 eV, by a median of 0.4 eV (19%) and up to 4.8, and the method says whether this case had those. No search annealed, so a lower form can still be missed, above all in a glass.", "conventions": "A formation energy exchanges atoms with N₂ molecules and O₂ molecules. Edges and peaks count from the Fermi level, and the near atoms' places from the defect, with z rising through the oxide from interface 1 to 2. The barrier runs from the Fermi level to the oxide's conduction edge, and HSE06's is for its own relaxed stack. The bands' shift fades towards a far electrode because the two are shorted. The barrier's shift follows that of the bands back to the nearer interface, and a positive one raises the electrode's effective work function. A peak is one in the density of Kohn–Sham states on the oxide's atoms near the defect, between −5 and +2.8 eV, and isn't a charge transition level. An orbital of both spins that lay wholly on those atoms would count as two states.", "the_site_in_the_clean_stack_in_r²SCAN": [{"atom": "O106", "bonds_angstrom": ["Hf 2.09", "Hf 2.09", "Hf 2.15"], "bader_charge": -1.35}], "formation_energy_eV": {"HSE06": 3.62, "LAK": 3.72, "r²SCAN": 3.58}, "electron_barrier_of_the_clean_interface_eV": {"HSE06": 1.67, "LAK": 1.47, "r²SCAN": 1.32}, "shift_of_that_barrier_eV": {"HSE06": 0.36, "LAK": 0.36, "r²SCAN": 0.35}, "agreement_of_the_functionals": {"formation_energy": "the same sign in all, with a spread of 0.14 eV, or 4% of its mean size", "shift_of_the_barrier": "the same sign in all, with a spread of 0.01 eV, or 3% of its mean size"}, "relaxed_structure": {"HSE06": {"bonds_angstrom": {"N256": {"Hf90": 2.03, "Hf114": 2.04, "Hf111": 2.08}}, "largest_move_of_a_host_atom_angstrom": {"within 5 Å": 0.1, "beyond": 0.04}, "near_atoms_angstrom": {"N256": [0.0, 0.0, 0.0], "Hf90": [0.88, -1.32, -1.28], "Hf114": [0.09, 1.62, 1.23], "Hf111": [-1.62, -1.02, 0.82], "O96": [-0.47, -2.58, -0.23], "O119": [-1.64, 0.65, 1.99], "O94": [2.62, -0.09, -0.68], "O95": [-2.75, 0.06, -0.52], "O98": [-1.26, 2.65, -0.43], "O102": [1.44, 2.64, -0.11], "O130": [1.01, 0.66, 2.78], "O126": [-0.3, -1.97, 2.43], "O100": [2.2, -2.55, -0.2], "O245": [-1.24, 0.69, -3.1], "Hf87": [-2.62, 1.66, -1.71], "O246": [-0.34, -2.21, -2.76], "Hf86": [2.84, 1.69, -1.51]}}, "r²SCAN": {"bonds_angstrom": {"N256": {"Hf90": 2.03, "Hf114": 2.04, "Hf111": 2.09}}, "largest_move_of_a_host_atom_angstrom": {"within 5 Å": 0.1, "beyond": 0.04}}}, "electrons": {"HSE06": {"oxide_edges_nearest_the_defect_in_the_clean_stack_eV": {"valence": -4.03, "conduction": 1.66}, "those_edges_as_the_layer_of_defects_shifts_them_eV": {"valence": -3.83, "conduction": 1.86}, "peaks_that_it_adds_in_that_gap": [{"eV": -3.19, "state": "filled", "states_on_the_near_atoms": 1.8, "mostly_on": ["N256"]}, {"eV": -2.78, "state": "filled", "states_on_the_near_atoms": 1.8, "mostly_on": ["N256"]}], "bader_electrons_gained_by_the_electrode": -0.39, "bader_charges": {"N256": -1.72, "Hf90": 2.6, "Hf114": 2.69, "Hf111": 2.7}, "their_changes_from_the_clean_stack": {"Hf90": -0.07, "Hf114": -0.08, "Hf111": -0.07}, "spin_on_the_near_atoms_muB": 0.0, "shift_of_the_oxide's_bands_eV_by_distance_from_that_interface": {"5 Å": 0.21, "9 Å": 0.23, "12 Å": 0.17, "15 Å": 0.11, "17 Å": 0.06}}, "LAK": {"oxide_edges_nearest_the_defect_in_the_clean_stack_eV": {"valence": -3.35, "conduction": 1.45}, "those_edges_as_the_layer_of_defects_shifts_them_eV": {"valence": -3.15, "conduction": 1.65}, "peaks_that_it_adds_in_that_gap": [{"eV": -2.61, "state": "filled", "states_on_the_near_atoms": 1.8, "mostly_on": ["N256"]}, {"eV": -2.23, "state": "filled", "states_on_the_near_atoms": 1.7, "mostly_on": ["N256"]}], "bader_electrons_gained_by_the_electrode": -0.39, "bader_charges": {"N256": -1.73, "Hf90": 2.61, "Hf114": 2.71, "Hf111": 2.71}, "their_changes_from_the_clean_stack": {"Hf90": -0.06, "Hf114": -0.07, "Hf111": -0.06}, "spin_on_the_near_atoms_muB": 0.0, "shift_of_the_oxide's_bands_eV_by_distance_from_that_interface": {"5 Å": 0.2, "9 Å": 0.22, "12 Å": 0.17, "15 Å": 0.11, "17 Å": 0.06}}, "r²SCAN": {"oxide_edges_nearest_the_defect_in_the_clean_stack_eV": {"valence": -3.28, "conduction": 1.3}, "those_edges_as_the_layer_of_defects_shifts_them_eV": {"valence": -3.09, "conduction": 1.49}, "peaks_that_it_adds_in_that_gap": [{"eV": -2.57, "state": "filled", "states_on_the_near_atoms": 1.8, "mostly_on": ["N256"]}, {"eV": -2.21, "state": "filled", "states_on_the_near_atoms": 1.7, "mostly_on": ["N256"]}], "bader_electrons_gained_by_the_electrode": -0.36, "bader_charges": {"N256": -1.68, "Hf90": 2.55, "Hf114": 2.65, "Hf111": 2.66}, "their_changes_from_the_clean_stack": {"Hf90": -0.07, "Hf114": -0.07, "Hf111": -0.06}, "spin_on_the_near_atoms_muB": 0.0, "shift_of_the_oxide's_bands_eV_by_distance_from_that_interface": {"5 Å": 0.2, "9 Å": 0.21, "12 Å": 0.16, "15 Å": 0.11, "17 Å": 0.05}}}, "run_times": ["search of the defect's forms with the learned potential PET-MAD (255 atoms): 128 s on 16 vCPUs (Intel Xeon).", "relaxation with r²SCAN (255 atoms): 154 s on 16 vCPUs (AMD EPYC).", "single point with r²SCAN, 4 runs (255 atoms): 282 to 1,303 s each on 32 vCPUs (AMD EPYC, Intel Xeon).", "relaxation with r²SCAN, 5 runs (255 atoms): 423 to 852 s each on 32 vCPUs (AMD EPYC, Intel Xeon).", "relaxations with a learned potential, and not DFT (255 atoms): 11 s on one shared H100.", "single point with HSE06, 2 runs (255 atoms): 253 to 280 s each on one H100.", "relaxation with HSE06 (255 atoms): 40 s on one H200.", "single point with HSE06 (255 atoms): 215 s on one H200.", "relaxation with HSE06 (255 atoms): 53 s on one H100.", "single point with LAK, 2 runs (255 atoms): 1,415 to 1,455 s each on 32 vCPUs (AMD EPYC)."]}